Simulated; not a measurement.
{"formula": "Ti6Bi2N", "space_group": "P-3m1", "property": "altermagnetism and spin splitting", "method": {"name": "r²SCAN", "program": "our DFT code", "known_error": "Its classing of a given order agreed with a second analysis for all 137 antiferromagnets in our tests, so it is as sure as the calculated order and structure."}, "notes": ["In the calculated order, spins are opposed in half of the Ti–Ti pairs at 2.85 Å and in 1/3 at 3.03 Å. The real crystal's pattern can be another.", "The values leave out spin–orbit coupling."], "caution": "The crystal's structure or ground state is in some doubt; see the notes after the results.", "values": {"is_altermagnet": false, "largest_spin_moment_within_a_sphere_μB": 0.24}, "structure": {"cell": {"a": 5.979, "c": 4.877}, "sites": [["Ti", "6i", 0.1587, 0.8413, 0.2614], ["Bi", "2d", "1/3", "2/3", 0.7584], ["N", "1a", 0, 0, 0]], "relaxed_in": "r²SCAN", "starting_structure": "a calculated one from the Alexandria database"}, "ground_state": {"method": "r²SCAN", "program": "our DFT code", "energy_above_hull_meV_per_atom": 64, "magnetic_order": "antiferromagnetic", "kind_of_order_is_decided_in_this_method": false}, "repeats": [{"of": "an analysis of altermagnetism", "report": ["VASP calculated it again in r²SCAN, from its magnetic order and with no atom moved. The largest moment in an atom's sphere is 0.27 μB, where it was 0.24.", "Spin symmetry: it isn't an altermagnet, since an inversion takes one spin's atoms to the other's, which makes the two spins' bands the same at every k-point. None of the orders that the ground state searched is one.", "VASP made no search of its own for magnetic orders."], "run_times": {"this_calculation": ["VASP, r²SCAN single point (9 atoms, 30 k-points, spin-polarised, light settings): 4.7 min on 4 vCPUs (AMD EPYC).", "VASP, r²SCAN single point (9 atoms, 300 k-points, spin-polarised): 43 min on 16 vCPUs (Intel Xeon).", "Together these used 12 vCPU-hours."]}}], "notes_on_the_results": {"notes": ["It isn't an altermagnet, since an inversion takes one spin's atoms to the other's, which makes the two spins' bands the same at every k-point. None of the orders that were searched is one.", "The remaining notes are on the crystal's structure and ground state.", "The magnetic order is undecided, since the lowest states are too close to rank with confidence. DFT often gives a metal weak moments that the real one lacks, so this one's may not be real.", "In its magnetic order, a distortion strains the crystal by up to 0.3%, which is averaged out in the structure that is given."]}}